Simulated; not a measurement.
{"formula": "TlSmGeS4", "space_group": "P2_1/m", "property": "band gap", "method": {"name": "HSE06, without phonons or spin–orbit coupling, but for the values that name the coupling", "program": "our DFT code", "known_error": "In our tests on six semiconductors with 4f electrons in the core, HSE06's gap was narrower than the measured one, mostly an edge of absorption, by 0.35 eV on average and by up to 0.6."}, "notes": ["Real 4f levels can lie within the gap, and absorb light below it.", "Coordinates of k are in the reciprocal axes of the conventional cell.", "The remaining notes are on the crystal's structure and ground state.", "Sm is calculated as trivalent, with its 4f electrons held in the core, so their moment and levels are left out. Its PAW file is pslibrary's, regenerated with an added f projector that was set by agreement with VASP.", "Sm's empty 4f level may really lie below the conduction band, and narrow the gap.", "The ground state's values with spin–orbit coupling are our DFT code's without it, plus the changes that VASP finds in r²SCAN, since our DFT code can't add it with our PAW files that hold 4f electrons in the core."], "values": {"band_gap_eV": 2.86, "gap_type": "indirect", "valence_top_at": "Γ", "conduction_bottom_at": "zone-boundary point k = (0.5, 0, −0.5)", "least_direct_gap_eV": 2.97, "least_direct_gap_at": "zone-boundary point k = (0, 0, 0.5)", "band_gap_with_spin_orbit_eV": 2.83, "least_direct_gap_with_spin_orbit_eV": 2.91}, "structure": {"cell": {"a": 6.508, "b": 6.577, "c": 8.579, "beta": 107.93}, "sites": [["Tl", "2e", 0.2403, 0.25, 0.4346], ["Sm", "2e", 0.2677, 0.25, 0.9443], ["Ge", "2e", 0.7185, 0.25, 0.8162], ["S", "2e", 0.9205, 0.25, 0.0767], ["S", "2e", 0.916, 0.25, 0.6518], ["S", "4f", 0.5081, 0.0088, 0.2193]], "relaxed_in": "r²SCAN+rVV10", "starting_structure": "a calculated one from the Alexandria database"}, "ground_state": {"method": "r²SCAN+rVV10", "program": "our DFT code", "energy_above_hull_meV_per_atom": 0, "band_gap_eV": 2.26, "band_gap_with_spin_orbit_eV": 2.23, "magnetic_order_without_4f_moments": "none"}, "notes_on_the_results": {"notes": ["The gap with spin–orbit coupling is HSE06's, less the 0.03 eV that the coupling takes from the gap in VASP's r²SCAN on this structure. That is only an estimate. The least direct gap with it is estimated in the same way. The coupling can't be added in our DFT code, since our PAW files with 4f electrons in the core are only scalar-relativistic."]}, "run_times": {"this_property": ["Our DFT code, HSE06 single point with band energies (14 atoms, 24 k-points, bands at 5 k-points): 1.8 min on 16 vCPUs (Intel Xeon)."]}}